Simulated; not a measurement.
{"formula": "Pb3Sn2GeTe6", "space_group": "C2/m", "property": "electric field gradients and quadrupole couplings", "method": {"name": "r²SCAN+rVV10", "program": "dft", "known_error": "In our tests on 74 crystals, 83 quadrupole couplings of various elements lay typically 10% from the measured ones, and within 25% four times in five, though small ones can be far off."}, "notes": ["The gradients are for atoms at rest. Vzz is the tensor's principal value of largest size. A coupling is the size of eQVzz/h, for the isotope's tabulated quadrupole moment Q (Stone, IAEA, INDC(NDS)-0833, 2021). A site's number counts its element's sites in the structure's order.", "Spin–orbit coupling is left out, which can move the gradients at and beside Pb, Sn and Te. In our tests it moved some heavy elements' by next to nothing, and Bi's in Bi₂Se₃ by over half.", "We haven't compared a gradient at Pb1 and Pb2 with measurement, so the known error doesn't cover it.", "The remaining notes are on the crystal's structure and ground state.", "Without spin–orbit coupling, the gap in r²SCAN+rVV10 of a compound of Pb, Bi or Po can be far wider than the real one, as it is in PbTe and Bi₂Te₃.", "With spin–orbit coupling a gap in r²SCAN+rVV10 is usually too narrow, so it needn't be nearer the real one than the gap without."], "caution": "Some of these results are doubtful; see the notes after them.", "values": {"sites": {"Pb1": {"Vzz_1e21_V_per_m2": -6.39, "asymmetry": 0.34}, "Pb2": {"Vzz_1e21_V_per_m2": 3.4, "asymmetry": 0.43}, "Sn": {"Vzz_1e21_V_per_m2": 0.61, "asymmetry": 0.24}, "Ge": {"Vzz_1e21_V_per_m2": -0.76, "asymmetry": 0.06, "Vzz_axis": "towards a neighbouring Te", "isotope": "73Ge", "quadrupole_coupling_size_MHz": 3.6, "highest_NQR_line_MHz": 0.6}, "Te1": {"Vzz_1e21_V_per_m2": 1.92, "asymmetry": 0.2}, "Te2": {"Vzz_1e21_V_per_m2": 1.01, "asymmetry": 0.84}, "Te3": {"Vzz_1e21_V_per_m2": -1.56, "asymmetry": 0.4}}}, "structure": {"cell": {"a": 19.592, "b": 4.482, "c": 8.999, "beta": 103.54}, "sites": [["Pb", "2a", 0, 0, 0], ["Pb", "4i", 0.332, 0, 0.6656], ["Sn", "4i", 0.3352, 0, 0.169], ["Ge", "2c", 0, 0, 0.5], ["Te", "4i", 0.1589, 0, 0.5854], ["Te", "4i", 0.1683, 0, 0.0796], ["Te", "4i", 0.4998, 0, 0.2671]], "relaxed_in": "r²SCAN+rVV10", "starting_structure": "a calculated one from the Alexandria database"}, "ground_state": {"method": "r²SCAN+rVV10", "program": "dft", "energy_above_hull_meV_per_atom": 25, "magnetic_order": "none"}, "notes_on_the_results": {"notes": ["By Löwdin's projections, Ge's p orbital along the axis of Vzz holds 0.69 electrons, and the two across it 0.68 each on average. These counts move charge from anions to cations, so they compare only between sites with like neighbours, and to about 0.03 electron. In our tests an imbalance of under 0.2 electron followed the gradient poorly.", "Where the asymmetry is near 1, Vzz's sign and axis say little."]}, "run_times": {"this_property": ["r²SCAN+rVV10 single point with electric field gradients (12 atoms, 120 k-points): 19 s on 16 vCPUs (Intel Xeon).", "r²SCAN+rVV10 single point (12 atoms, 120 k-points): 24 s on 16 vCPUs (Intel Xeon).", "Together these used 11 vCPU-minutes."]}}